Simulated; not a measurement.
{"formula": "CdTe", "space_group": "P6_3mc", "property": "spontaneous polarisation and its reversal", "method": {"name": "r²SCAN+rVV10, with a search for a non-polar structure from which the Berry phase could be followed, at 0 K", "program": "The DFT code, with our own scripts for that search"}, "notes": ["The reference was relaxed with its symmetry held, and is given with its own axes, origin and order of sites.", "The values leave out spin–orbit coupling.", "The remaining notes are on the crystal's structure and ground state.", "The gap in r²SCAN+rVV10 is typically 20 to 30% too narrow, by our tests.", "With spin–orbit coupling a gap in r²SCAN+rVV10 is usually too narrow, so it needn't be nearer the real one than the gap without."], "caution": "Some of these results are doubtful; see the notes after them.", "values": {"spontaneous_polarisation_μC_per_cm2": null, "switching_barrier_upper_bound_meV_per_atom": null, "polar_well_depth_upper_bound_meV_per_atom": null, "ideal_switching_field_upper_bound_MV_per_cm": null, "reference_energy_above_the_crystal_meV_per_atom": 139, "reference_structure": {"space_group": "P6_3/mmc", "cell": {"a": 4.866, "c": 6.533}, "sites": [["Cd", "2c", "1/3", "2/3", 0.25], ["Te", "2d", "1/3", "2/3", 0.75]]}}, "structure": {"cell": {"a": 4.605, "c": 7.55}, "sites": [["Cd", "2b", "1/3", "2/3", 0], ["Te", "2b", "1/3", "2/3", 0.3742]], "relaxed_in": "r²SCAN+rVV10", "starting_structure": "a calculated one from the Materials Project"}, "ground_state": {"method": "r²SCAN+rVV10", "program": "dft", "energy_above_hull_meV_per_atom": 0, "magnetic_order": "none"}, "notes_on_the_results": {"notes": ["No polarisation or barrier is given. The reference is a non-polar structure halfway to the reversed crystal, but it has no gap, or one under 0.15 eV, in r²SCAN+rVV10 (whose gaps are usually too narrow). Routes that move the atoms far, as a large turn of a group does, or that shear the cell much, as sliding layers do, aren't tried.", "With no path to it, a reference this high says little of how firmly the crystal is polar, and no depth is given for the polar well."], "on_the_method": {"known_error": "In our tests on eight crystals a second program repeated the reference's energy within about 4 meV per atom, but those references all had sound paths to their crystals, and lay less than 200 meV per atom above them."}}, "run_times": {"this_property": ["r²SCAN+rVV10 relaxation, 2 runs (4 atoms): 20 s (180 k-points, 6 steps) and 26 s (75 k-points, 9 steps) on 4 vCPUs (Intel Xeon 6975P-C).", "r²SCAN+rVV10 single point (4 atoms, 384 k-points): 12 s on 4 vCPUs (Intel Xeon Platinum 8488C).", "Together these used 3.9 vCPU-minutes."]}}